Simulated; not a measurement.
{"formula": "SrCdB2O5", "space_group": "C2/c", "property": "electronic permittivity and Born charges", "method": {"name": "HSE06 perturbation theory, with the ions held, on the structure from r²SCAN", "program": "dft", "known_error": "In our tests of HSE06 on 19 crystals without moments, the electronic permittivity was typically 2% from the measured one, and at worst 35% too low."}, "notes": ["The indices and the reflectance, at normal incidence, hold well below the gap and above the vibrations, and the polarisability is by Clausius and Mossotti's relation. A single permittivity is a mean over directions, and the single index and the reflectance follow from the mean electronic permittivity. The principal indices are listed lowest first, and the birefringence is their spread.", "Tensors have x along a and y in the plane of a and b, and a Born tensor is that of the atom at its site's listed position, with a row for each direction of the field. An element's sites are numbered in the structure's order.", "The structure's stability wasn't tested in HSE06.", "The remaining notes are on the crystal's structure and ground state.", "The gap in r²SCAN is typically 20 to 30% too narrow, by our tests."], "values": {"electronic_permittivity": 3.0, "refractive_index": 1.73, "principal_refractive_indices": [1.718, 1.72, 1.755], "birefringence": 0.037, "reflectance_below_the_gap": 0.072, "electronic_polarisability_Å3_per_formula_unit": 10.2, "electronic_permittivity_tensor": [[3.03, 0, -0.06], [0, 2.95, 0], [-0.06, 0, 3.01]], "born_charges_e": [{"site": "Sr1", "mean": 2.51, "tensor": [[2.4, 0, -0.19], [0, 2.47, 0], [-0.27, 0, 2.68]]}, {"site": "Sr2", "mean": 2.54, "tensor": [[2.52, 0, 0.19], [0, 2.69, 0], [0.22, 0, 2.4]]}, {"site": "Cd", "mean": 2.45, "tensor": [[2.45, 0.03, -0.02], [0.04, 2.52, 0.06], [0, 0.14, 2.37]]}, {"site": "B1", "mean": 2.12, "tensor": [[2.57, -0.89, -0.25], [-1.01, 1.1, -0.05], [-0.06, -0.01, 2.7]]}, {"site": "B2", "mean": 2.09, "tensor": [[2.23, -0.55, -0.5], [-0.59, 2.03, -0.86], [-0.58, -1.14, 2.01]]}, {"site": "O1", "mean": -1.92, "tensor": [[-2.46, -0.54, 0.14], [-0.58, -1.74, 0.15], [0.05, 0.14, -1.55]]}, {"site": "O2", "mean": -1.76, "tensor": [[-1.94, 0.34, 0.79], [0.33, -1.12, -0.07], [0.74, 0, -2.21]]}, {"site": "O3", "mean": -1.85, "tensor": [[-1.9, -0.33, -0.1], [-0.44, -2.0, -0.27], [-0.15, -0.41, -1.65]]}, {"site": "O4", "mean": -1.86, "tensor": [[-1.53, -0.13, 0.3], [-0.11, -1.84, 0.41], [0.39, 0.52, -2.21]]}, {"site": "O5", "mean": -1.8, "tensor": [[-1.89, 0.44, -0.36], [0.45, -1.52, 0.17], [-0.36, 0.13, -2.0]]}]}, "structure": {"cell": {"a": 7.64, "b": 10.175, "c": 11.148, "beta": 99.21}, "sites": [["Sr", "4e", 0, 0.1311, 0.25], ["Sr", "4e", 0, 0.684, 0.25], ["Cd", "8f", 0.1635, 0.4017, 0.4429], ["B", "8f", 0.0928, 0.1361, 0.004], ["B", "8f", 0.228, 0.4035, 0.1688], ["O", "8f", 0.0612, 0.195, 0.4763], ["O", "8f", 0.1122, 0.1155, 0.8809], ["O", "8f", 0.1207, 0.4941, 0.6269], ["O", "8f", 0.2078, 0.3216, 0.2606], ["O", "8f", 0.2185, 0.0961, 0.0963]], "relaxed_in": "r²SCAN", "starting_structure": "a measured one from the Crystallography Open Database"}, "ground_state": {"method": "r²SCAN", "program": "dft", "energy_above_hull_meV_per_atom": 0, "magnetic_order": "none"}, "run_times": {"this_property": ["HSE06 single point (36 atoms, 9 k-points): 16 s on 16 vCPUs (Intel Xeon).", "HSE06 DFPT permittivity and Born charges with their ground state (36 atoms, 9 k-points, further k-points of its own for the field's response): 3.3 min on 16 vCPUs (Intel Xeon).", "Together these used 58 vCPU-minutes."]}}